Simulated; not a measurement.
{"formula": "BaMg2Sb2", "space_group": "I4/mmm", "property": "surface energy and band edges", "of": {"face": "(1 0 1)", "termination": "half a plane of Ba, with Mg at 1.09 Å beneath it as cut"}, "method": {"name": "r²SCAN+rVV10 on a slab, with HSE06 for the band edges that are marked so", "program": "dft", "known_error": "In our tests on ten faces, ionisation energies were on average 0.4 eV off in HSE06 and 0.8 in r²SCAN, and up to 1.1 and 1.7 too low (MgO), and seven faces' affinities 0.3 and 0.4 eV off on average, and up to 0.9 and 1.2; the surface energy is untested."}, "notes": ["The cut leaves half of one plane on each side, and a face that ends in a whole plane can have very different values.", "The slab is bare and stoichiometric. A learned potential (PET-OMat) chose its cut and starting positions, from which r²SCAN+rVV10 relaxed it, with its middle held. A reconstruction may have been missed.", "The values leave out spin–orbit coupling.", "The remaining notes are on the crystal's structure and ground state.", "Without spin–orbit coupling, a narrow gap in r²SCAN+rVV10 of a compound of Sb, Te, Hg or Tl can be too wide as well as too narrow."], "values": {"surface_energy_J_per_m2": 0.74, "ionisation_energy_eV": 2.83, "electron_affinity_eV": 2.15, "ionisation_energy_hse06_eV": 2.89, "electron_affinity_hse06_eV": 2.02, "gap_at_face_eV": 0.68, "tensile_surface_stress_averaged_over_directions_N_per_m": -0.2, "outer_atoms_move_out_from_slab_middle_A": {"Ba": -0.58}}, "structure": {"cell": {"a": 4.55, "c": 14.722}, "sites": [["Ba", "2a", 0, 0, 0], ["Mg", "4d", 0, 0.5, 0.25], ["Sb", "4e", 0, 0, 0.3685]], "relaxed_in": "r²SCAN+rVV10", "starting_structure": "a calculated one from the Open Quantum Materials Database", "slab": {"atoms": 60, "thickness_A": 26.1, "surface_cell": {"a": 8.03, "b": 9.1, "gamma": 73.5}}}, "ground_state": {"method": "r²SCAN+rVV10", "program": "dft", "energy_above_hull_meV_per_atom": 37, "magnetic_order": "none"}, "notes_on_the_results": {"notes": ["The cut breaks 11.4 Ba–Sb (3.75 Å) and 5.7 Mg–Sb (2.87 Å) bonds per nm², besides 5.7 Mg–Mg (3.22 Å) contacts, for the two new faces together.", "Another cut of this face gives 0.7 J/m².", "The remaining notes are on the crystal's structure and ground state.", "The crystal lies 37 meV per atom above another structure of this formula, a measured one (COD 7221202) in space group P-3m1."]}, "run_times": {"this_property": ["The learned potential PET-OMat, first guess at the structure, which DFT may not use (5 atoms): 10 s on 4 vCPUs (Intel Xeon).", "The learned potential PET-OMat, screening and relaxations of candidate slabs, 3 runs (at most 128 atoms): from 27 s (1 face) to 2.0 min (13 faces) on 16 vCPUs (Intel Xeon), summing to 3.4 min.", "r²SCAN+rVV10 relaxation in a fixed cell, 8 runs (cell with vacuum): from 15 s (25 atoms, 15 k-points, 4 steps) to 1.8 min (60 atoms, 9 k-points, 8 steps) on 16 vCPUs, summing to 5.5 min.", "r²SCAN+rVV10 single point, 7 runs: from 14 s (10 atoms, 5×5×5 k-mesh) to 47 s (25 atoms, 8 k-points, cell with vacuum) on 4 vCPUs (Intel Xeon), summing to 3.4 min.", "r²SCAN+rVV10 single point, 9 runs: from 10 s (10 atoms, 128 k-points) to 1.9 min (60 atoms, 16 k-points, cell with vacuum) on 16 vCPUs, summing to 5.3 min.", "r²SCAN+rVV10 single point with band energies, 4 runs (cell with vacuum): from 44 s (30 atoms, 28 k-points, bands at 29 k-points) to 91 s (60 atoms, 16 k-points, bands at 17 k-points) on 16 vCPUs, summing to 4.2 min.", "r²SCAN+rVV10 single point with band energies (5 atoms, 147 k-points, bands at 1 k-point): 10 s on 4 vCPUs (Intel Xeon).", "HSE06 single point with band energies (5 atoms, 147 k-points, bands at 5 k-points): 14 s on 16 vCPUs (AMD EPYC).", "HSE06 single point, 4 runs (cell with vacuum): from 39 s (20 atoms, 9 k-points) to 2.0 min (25 atoms, 8 k-points) on 16 vCPUs (Intel Xeon), summing to 5.5 min.", "Together these used 6.7 vCPU-hours.", "These runs were for 4 cuts of its faces together."]}}